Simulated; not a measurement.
{"formula": "Y2Se3", "space_group": "Fddd", "property": "point defect", "of": {"defect": "Se vacancy", "site": ["Se", "16e", 0.368, 0.125, 0.125]}, "method": {"name": "r²SCAN+rVV10 supercell at one k-point, searched from several starting structures in PBEsol, corrected for its size, and set against HSE06's band edges", "program": "VASP 6.6.1, with our DFT code for the band edges and the permittivity, and pydefect 0.10.1 for the correction", "known_error": "Seven anion vacancies' levels were 0.6 eV from measured ones on average; formation energies were 0.5 eV off for Schottky and Frenkel pairs, nearly all in halides, and a like calculation of neutral oxygen vacancies was 0.8 eV off."}, "notes": ["Charges from +2 to 0 were calculated, in a supercell of 60 atoms whose images lie 11.5 Å apart. There, at one mean-value k-point, away from Γ, VASP relaxed seven defect structures with PBEsol, and then, with r²SCAN+rVV10, the best at each charge that the defect held. A relaxation stops, often at its first step in the second functional, once it is predicted to gain under 4 meV more in the first or 8 meV in the second, and that gain is counted. One that runs out of steps may have up to 50 meV left. The size correction (after Kumagai and Oba) uses a static permittivity of 14.3 to 15.1 by axis. Of two sites it is on the one that is lowest at a charge of +2, by 0.12 eV in PBEsol. Its other charges were started only there, and on another site its levels may differ.", "The remaining notes are on the crystal's structure and ground state.", "The gap in r²SCAN+rVV10 is typically 20 to 30% too narrow, by our tests."], "caution": "Some of these results are doubtful; see the notes after them.", "structure": {"origin_choice": 2, "cell": {"a": 8.176, "b": 11.46, "c": 24.404}, "sites": [["Y", "16g", 0.125, 0.125, 0.0409], ["Y", "16g", 0.125, 0.125, 0.3779], ["Se", "16e", 0.368, 0.125, 0.125], ["Se", "32h", 0.1178, 0.3729, 0.2063]], "relaxed_in": "r²SCAN+rVV10", "starting_structure": "a calculated one from the Materials Project"}, "values": {"host_band_gap_eV": 2.07, "stable_charges": [2, 1, 0], "further_charges_may_be_stable": true, "transition_levels": [{"charges": "+2/+1", "above_valence_band_eV": 1.37, "below_conduction_band_eV": 0.71}, {"charges": "+1/0", "above_valence_band_eV": null, "below_conduction_band_eV": null}], "formation_energy_with_fermi_level_at_valence_band_top_eV": {"+2": -1.01, "+1": 0.35, "0": null}, "formation_energy_with_fermi_level_in_mid_gap_eV": 1.06, "growth_for_these_energies": {"favours_the_defect": "most", "chemical_potentials_from_elements_at_0_K_eV": {"Se": -2.32}, "in_equilibrium_with": ["solid Y₃Se₄ (structure by analogy)"]}, "opposite_growth": {"chemical_potentials_from_elements_at_0_K_eV": {"Se": -0.23}, "in_equilibrium_with": ["solid Y₈Se₁₅ (structure by analogy)"], "adds_to_formation_energy_eV": 2.09}, "unpaired_electrons": {"+2": 0, "+1": 1}, "capture_of_a_carrier": {"charge_before": 1, "captures": "hole", "zero_phonon_line_eV": 1.37, "relaxation_energy_eV": 0.7, "mean_phonon_energy_meV": 20, "huang_rhys_factor": 34.7, "classical_barrier_to_nonradiative_capture_eV": 0.16, "emission_peak_if_radiative_eV": 0.66, "emission_width_at_300_K_eV": 0.46}}, "ground_state": {"method": "r²SCAN+rVV10", "program": "our DFT code", "energy_above_hull_meV_per_atom": 0, "magnetic_order": "none"}, "notes_on_the_results": {"notes": ["Aligned by the mean electrostatic potential, HSE06's valence-band top lies 0.26 eV below r²SCAN+rVV10's, and its conduction-band bottom 0.16 eV above r²SCAN+rVV10's, whose gap is 1.65 eV with the supercell's settings. Unless it is said below, a deep level stays put while those edges move, so its depth changes by that edge's shift.", "The level (+1/0) isn't given: a further electron may well be held like the one before it, but this method can't show how deeply. It isn't known whether the defect can turn negative.", "At a charge of +2, its 4 nearest Y (at first 2.86 Å away) move about 0.25 Å outwards. At a charge of +1, with one unpaired electron and 83% of the atoms' spin on four Y, its 4 nearest Y (at first 2.86 Å away) move about 0.1 Å outwards.", "At a charge of +1 the defect can capture a hole from the valence-band top, which frees 1.37 eV. The atoms then move, by 4.5 amu^½ Å in mass-weighted distance, and give 0.70 eV to phonons, so the emission peaks at 0.66 eV. Of that relaxation, 0.18 eV is the correction for the cell's size, mostly for the ions' polarisation beyond it. The motion and its forces are only those within the cell. By the forces that set off that motion, the phonons' mean energy is 20 meV, and so the Huang–Rhys factor is 35. That makes the band 0.28 eV wide at half its height in the cold, and 0.46 eV at 300 K. The two states' parabolas cross 0.16 eV up, which is the classical barrier to capture without light. Any error in HSE06's gap passes into these energies. Stiff modes rule the phonons' mean energy, so the Huang–Rhys factor is a lower bound. In our tests in GaN, this method's emission peaks were 0.15 to 0.9 eV too low.", "These further numbers aren't settled. By r²SCAN+rVV10's own states, at +2, +1 and 0, (+1/0) lies 0.07 eV inside the conduction band.", "These numbers aren't settled, and are only for information. With the Fermi level at the valence-band top, the formation energy came out at 2.40 eV or less at a charge of 0. A bound isn't a run's energy, but that of the next charge with a weakly bound carrier added.", "With the Fermi level less than 0.51 eV above the valence-band top its energy is below zero, so it would form until it had pushed the Fermi level back."]}, "run_times": {"this_property": ["Our DFT code, r²SCAN single point (20 atoms, 25 k-points): 19 s on 4 vCPUs (AMD EPYC).", "Our DFT code, r²SCAN single point (20 atoms, 96 k-points): 13 s on 16 vCPUs (AMD EPYC).", "Our DFT code, r²SCAN single point with band energies (20 atoms, 25 k-points, bands at 33 k-points): 14 s on 16 vCPUs (AMD EPYC).", "Our DFT code, r²SCAN single point with band energies (20 atoms, 25 k-points, bands at 8 k-points): 22 s on 4 vCPUs (AMD EPYC).", "Our DFT code, HSE06 single point with band energies (20 atoms, 25 k-points, bands at 1 k-point): 2.8 min on 32 vCPUs (AMD EPYC).", "Our DFT code, r²SCAN single point with band energies (20 atoms, 32 k-points, bands at 4 k-points): 20 s on 4 vCPUs (AMD EPYC).", "Our DFT code, r²SCAN DFPT Γ-point phonons, permittivity and Born charges with their ground state (20 atoms, 32 k-points, further k-points of its own for the field's response): 2.4 min on 16 vCPUs (AMD EPYC).", "pydefect, finite-size charge corrections, 8 runs: 2 to 3 s each on 4 vCPUs, summing to 21 s.", "Its runs, timed or not, include those on the perfect crystal, and any on an element, but not those behind its hull of competing phases."]}}